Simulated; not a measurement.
{"formula": "C12H15NO6", "space_group": "P2_1", "property": "refractive index and optical absorption", "method": {"name": "r²SCAN+rVV10 by independent particles, moved to HSE06's gap, without excitons, local fields, phonons or spin–orbit coupling", "program": "dft", "known_error": "In our tests on three crystals of molecules or rare-gas atoms the refractive index was 6 to 9% too high, partly because their relaxed cells are denser than the measured ones."}, "notes": ["Local fields, which are strong in a molecule or a molecular ion, would lower the index most along its bonds, and can halve the birefringence, though they hardly changed a carbonate's.", "The onsets rest on HSE06's gap, which is too narrow in such crystals, and leave out excitons, which lower a real edge and so take back much of that error, or reverse it. In our two tests, that gap lay 0.3 and 0.4 eV above the measured edge of absorption.", "Coordinates of k are in the reciprocal axes of the conventional cell.", "The remaining notes are on the crystal's structure and ground state.", "In a crystal of molecules, the gap in r²SCAN+rVV10 was typically 35 to 45% narrower than by G₀W₀ in our tests."], "values": {"refractive_index_at_long_wavelengths": 1.65, "electronic_permittivity": 2.72, "refractive_index_at_589_nm": 1.68, "refractive_index_at_589_nm_by_polarisation": {"along b": 1.58, "at 8° from c": 1.61, "nearly perpendicular to the bc plane": 1.83}, "birefringence_at_long_wavelengths": 0.211, "birefringence_at_589_nm": 0.242, "abbe_number": 33, "onset_of_direct_absorption_at_1_per_μm_eV": 4.26, "onset_above_band_gap_eV": 0.05, "onset_of_direct_absorption_at_10_per_μm_eV": 5.21, "direct_absorption_at_589_nm_per_μm": 0, "efficiency_of_an_ideal_solar_cell_0.5_μm_thick_by_direct_absorption_percent": 0.0}, "structure": {"cell": {"a": 8.376, "b": 8.913, "c": 8.944, "beta": 114.55}, "sites": [["C", "2a", -0.0087, 0, 0.2712], ["C", "2a", 0.0116, 0.7425, 0.5875], ["C", "2a", 0.1076, 0.6112, 0.2604], ["C", "2a", 0.1084, 0.6125, 0.6832], ["C", "2a", 0.148, 0.3806, 0.1519], ["C", "2a", 0.1622, 0.2538, 0.464], ["C", "2a", 0.1646, 0.0125, 0.3207], ["C", "2a", 0.2694, 0.1396, 0.4239], ["C", "2a", 0.2852, 0.2612, 0.1689], ["C", "2a", 0.3855, 0.2102, 0.3472], ["C", "2a", 0.4161, 0.2735, 0.9709], ["C", "2a", 0.4328, 0.8258, 0.0639], ["H", "2a", -0.0054, 0.5634, 0.2737], ["H", "2a", 0.0819, 0.4051, 0.8006], ["H", "2a", 0.0634, 0.6782, 0.1484], ["H", "2a", 0.0881, 0.8262, 0.5581], ["H", "2a", 0.1865, 0.6778, 0.3676], ["H", "2a", 0.235, 0.3467, 0.5411], ["H", "2a", 0.2166, 0.168, 0.0891], ["H", "2a", 0.2386, 0.9284, 0.288], ["H", "2a", 0.3126, 0.0879, 0.7422], ["H", "2a", 0.3284, 0.8782, 0.9587], ["H", "2a", 0.38, 0.7302, 0.105], ["H", "2a", 0.4562, 0.3055, 0.4226], ["H", "2a", 0.4842, 0.9069, 0.1645], ["H", "2a", 0.4821, 0.1265, 0.3502], ["H", "2a", 0.5134, 0.3819, 0.1922], ["O", "2a", -0.0057, 0.3736, 0.0589], ["O", "2a", 0.2225, 0.4935, 0.2547], ["O", "2a", 0.2664, 0.5963, 0.72], ["O", "2a", 0.2974, 0.1929, 0.8725], ["O", "2a", 0.3149, 0.0061, 0.6644], ["O", "2a", 0.4025, 0.0809, 0.5758], ["N", "2a", 0.4114, 0.3197, 0.1113]], "relaxed_in": "r²SCAN+rVV10", "starting_structure": "a measured one from the Crystallography Open Database"}, "ground_state": {"method": "r²SCAN+rVV10", "program": "dft", "energy_above_hull_meV_per_atom": 304, "magnetic_order": "none"}, "notes_on_the_results": {"notes": ["Every transition is moved up by 1.30 eV, which makes the least direct gap 4.22 eV, as in HSE06. That is also its band gap.", "The transition across r²SCAN+rVV10's least direct gap, at the zone-boundary point k = (0, 0, 0.5), is forbidden or nearly so: its Kane energy 2|p|²/m is under 0.01 eV. The first transition at that point whose mean Kane energy is 1 eV or more lies 1.31 eV higher.", "Some polarisation reaches 1 per μm at 4.25 eV, and at 4.62 eV all of them do, a spread of 0.37 eV. The first polarisation lies along a and the last at 22° from c, 45° apart. In between, the strongest absorption falls back to 0.05 per μm, at 4.42 eV.", "Up to 11 eV, the mean ε₂, smoothed by 0.1 eV, has peaks of 0.24 at 4.6 eV, 3.9 at 5.5 eV, 1.6 at 7.3 eV and 1.9 at 9.7 eV."]}, "run_times": {"this_property": ["HSE06 single point with band energies (68 atoms, 20 k-points, bands at 6 k-points): 36 s on 32 vCPUs (AMD EPYC).", "r²SCAN+rVV10 single point with independent-particle optics (68 atoms, 36 k-points, 258 bands, k·p interpolation between the k-points): 1.9 min on 16 vCPUs (Intel Xeon).", "r²SCAN+rVV10 single point with independent-particle optics (68 atoms, 36 k-points, 1 k-point for the optics, 93 empty bands): 68 s on 16 vCPUs (Intel Xeon).", "Together these used 67 vCPU-minutes."]}}